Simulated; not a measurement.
{"formula": "YbPtGa", "space_group": "Pnma", "property": "orbital make-up of the electronic states", "method": {"name": "r²SCAN, with Löwdin's projections of the states", "program": "our DFT code", "known_error": "In our tests on 61 crystals, our DFT code and VASP agreed within 0.05 eV on a centre and 1 point on a share nine times in ten, but another choice of orbitals often changes a share by 10 to 60% of itself, and typically moves a centre by 0.1 eV, or by 0.3 for an early metal's d and 0.7 for a metal's p."}, "notes": ["Our DFT code projects the states on free atoms' orbitals, made orthogonal by Löwdin's method, and our own script averages over energy, so counts and shares are approximate.", "A shell's centre is the mean energy of the middle 80% of its filled states, over all its element's atoms, and its marks are the means around their 10% and 90% points. Its count includes its share of the bonds, so a formally empty shell has one too.", "Energies are from the Fermi level, and states are counted down to −12 eV, or −17 for Yb 5d, Ga 4s and Ga 4p. A shell may have gaps between its marks, so its centre is a mean and needn't be a level. Weight in a distant band can pull a mark far out, and the centre too.", "Densities of states are of both spins, and are converged to about 5%, except beside narrow peaks and in dips. Those at the Fermi level are averaged over about 0.1 eV, so beside a steep edge they take in its tail.", "The rest of the states lies in shells that aren't named, such as most elements' outer s, or in no orbital, as between the atoms. Most metals' empty p shells aren't projected on, so their neighbours' counts and shares take in part of that weight.", "The d shell of Yb is wide enough to take in part of the neighbours' states, so its weight in the filled states and at the Fermi level can be too high.", "These states are calculated without spin–orbit coupling, which would split Pt 5d and Yb 4f.", "The remaining notes are on the crystal's structure and ground state.", "r²SCAN binds trivalent Yb too weakly, by about 0.6 eV for each Yb atom beyond its usual error, and divalent YbCl₂ by 0.4, in our tests against measurement. It also puts Yb's filled 4f levels too high, which narrows the gap of a compound of divalent Yb or closes it."], "caution": "The crystal's structure or ground state is in some doubt; see the notes after the results.", "values": {"filled_shells": {"Yb 5d": {"electrons_per_atom": 1.9, "centre_eV": -3.59, "lower_mark_eV": -7.7, "upper_mark_eV": -0.5}, "Yb 4f": {"electrons_per_atom": 13.7, "centre_eV": -0.35, "lower_mark_eV": -0.5, "upper_mark_eV": -0.3}, "Pt 5d": {"electrons_per_atom": 9.0, "centre_eV": -3.6, "lower_mark_eV": -4.8, "upper_mark_eV": -2.4}, "Ga 4s": {"electrons_per_atom": 1.1, "centre_eV": -6.78, "lower_mark_eV": -8.8, "upper_mark_eV": -1.8}, "Ga 4p": {"electrons_per_atom": 2.1, "centre_eV": -3.12, "lower_mark_eV": -5.9, "upper_mark_eV": -0.4}}, "states_at_the_fermi_level_per_eV_per_atom": 0.95, "mean_states_per_eV_per_atom_in_ranges_from_the_fermi_level": {"−1.5 to 0 eV": 3.41, "−0.3 to 0 eV": 2.78, "0 to 0.3 eV": 0.68, "0 to 1.5 eV": 0.5}, "shares_at_the_fermi_level_percent": {"Yb 4f": 45, "Ga 4p": 23, "Yb 5d": 17, "Pt 5d": 9, "Ga 4s": 2, "the rest": 5}, "states_at_the_fermi_level_per_eV_per_atom_of_its_element": {"Yb 5d": 0.49, "Yb 4f": 1.28, "Pt 5d": 0.25, "Ga 4s": 0.046, "Ga 4p": 0.65}}, "structure": {"cell": {"a": 6.918, "b": 4.364, "c": 7.638}, "sites": [["Yb", "4c", 0.0166, 0.25, 0.1914], ["Pt", "4c", 0.2818, 0.25, 0.8953], ["Ga", "4c", 0.1652, 0.25, 0.5734]], "relaxed_in": "r²SCAN", "starting_structure": "a calculated one from the Materials Project"}, "ground_state": {"method": "r²SCAN", "program": "our DFT code", "energy_above_hull_meV_per_atom": 0, "magnetic_order": "none"}, "notes_on_the_results": {"notes": ["Within 1.5 eV of the Fermi level the density of states, per eV and atom and averaged over about 0.1 eV, is highest (19.36) at −0.35 eV. It stays above half of that from −0.47 to −0.23 eV. Within 1.5 eV of the Fermi level it is lowest (0.23) at the lower end of that range.", "The remaining notes are on the crystal's structure and ground state.", "Learned potentials relaxed some other structures of this formula and put them higher, and DFT didn't calculate them, so one may still be lower.", "Spin–orbit coupling takes the ground state's density of states at the Fermi level from 0.95 to 1.62 per eV per atom. So large a change may come from a sharp peak, and is then unreliable."]}, "run_times": {"this_property": ["Our DFT code, r²SCAN single point with density of states (12 atoms, 200 k-points, 1,350-point k-mesh for the density of states): 56 s on 16 vCPUs (AMD EPYC)."]}}